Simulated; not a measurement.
{"formula": "NaH2ICl8", "space_group": "C2/m", "property": "orbital make-up of the electronic states", "method": {"name": "r²SCAN+rVV10, with Löwdin's projections of the states", "program": "our DFT code", "known_error": "In our tests on 61 crystals, our DFT code and VASP agreed within 0.05 eV on a centre and 1 point on a share nine times in ten, but another choice of orbitals often changes a share by 10 to 60% of itself, and typically moves a centre by 0.1 eV, or by 0.3 for an early metal's d and 0.7 for a metal's p."}, "notes": ["Our DFT code projects the states on free atoms' orbitals, made orthogonal by Löwdin's method, and our own script averages over energy, so counts and shares are approximate.", "A shell's centre is the mean energy of the middle 80% of its filled states, over all its element's atoms, and its marks are the means around their 10% and 90% points. Its count includes its share of the bonds, so a formally empty shell has one too.", "Energies are from the valence-band top, and states are counted down to −12 eV, or −17 for I 5p and Cl 3p. A shell may have gaps between its marks, so its centre is a mean and needn't be a level. Weight in a distant band can pull a mark far out, and the centre too.", "The shares of the highest filled and the lowest empty state are means over any states that are degenerate with them. Those within 0.3 eV can differ, since a flatter band nearby can outweigh that state.", "The rest of the states lies in shells that aren't named, such as most elements' outer s, or in no orbital, as between the atoms. Most metals' empty p shells aren't projected on, so their neighbours' counts and shares take in part of that weight.", "These states are calculated without spin–orbit coupling, which would split I 5p.", "The remaining notes are on the crystal's structure and ground state.", "The gap of a halide in r²SCAN+rVV10 is typically 25 to 35% too narrow, by our tests.", "With spin–orbit coupling a gap in r²SCAN+rVV10 is usually too narrow, so it needn't be nearer the real one than the gap without."], "caution": "The crystal's structure or ground state is in some doubt; see the notes after the results.", "structure": {"cell": {"a": 10.067, "b": 7.525, "c": 7.764, "beta": 91.74}, "sites": [["Na", "2a", 0, 0, 0], ["H", "4i", 0.2781, 0, 0.8128], ["I", "2c", 0, 0, 0.5], ["Cl", "4i", 0.2467, 0, 0.5101], ["Cl", "4i", 0.2825, 0, 0.9804], ["Cl", "8j", 0.0016, 0.2355, 0.7278]], "relaxed_in": "r²SCAN+rVV10", "starting_structure": "a calculated one from the Alexandria database"}, "values": {"filled_shells": {"H 1s": {"electrons_per_atom": 0.4, "centre_eV": -4.93, "lower_mark_eV": -5.2, "upper_mark_eV": -4.8}, "I 5p": {"electrons_per_atom": 3.3, "centre_eV": null, "lower_mark_eV": null, "upper_mark_eV": -5.1}, "Cl 3p": {"electrons_per_atom": 5.4, "centre_eV": -1.56, "lower_mark_eV": -4.4, "upper_mark_eV": -0.4}}, "shares_within_0.3_eV_of_the_valence_band_top_percent": {"Cl 3p": 89, "the rest": 11}, "shares_within_0.3_eV_of_the_conduction_band_bottom_percent": {"Cl 3p": 52, "I 5p": 43, "the rest": 6}, "shares_of_the_highest_filled_state_percent": {"Cl 3p": 89, "the rest": 11}, "shares_of_the_lowest_empty_state_percent": {"Cl 3p": 51, "I 5p": 43, "H 1s": 1, "the rest": 6}}, "ground_state": {"method": "r²SCAN+rVV10", "program": "our DFT code", "energy_above_hull_meV_per_atom": 14, "magnetic_order": "none"}, "notes_on_the_results": {"notes": ["Part of I 5p lies far down, among the s bands, which pull its lower mark down to −14.2 eV, and can pull its centre too, which comes out at −6.27 eV, so neither is given as a value.", "The remaining notes are on the crystal's structure and ground state.", "The crystal's relaxation moved far from the starting structure.", "The crystal's relaxation began in space group P-1 with 12 atoms in the primitive cell, and ended within 0.03 Å of the higher symmetry of space group C2/m."]}, "run_times": {"this_property": ["Our DFT code, r²SCAN+rVV10 single point with density of states (12 atoms, 4×4×4 k-mesh, 567-point k-mesh for the density of states): 35 s on 16 vCPUs (Intel Xeon)."]}}